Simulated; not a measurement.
{"formula": "Zr2RuRh", "space_group": "P4/mmm", "property": "electric field gradients and quadrupole couplings", "method": {"name": "r²SCAN", "program": "dft", "known_error": "In our tests on 74 crystals, 83 quadrupole couplings of various elements lay typically 10% from the measured ones, and within 25% four times in five, though small ones can be far off."}, "notes": ["The gradients are for atoms at rest. Vzz is the tensor's principal value of largest size. A coupling is the size of eQVzz/h, for the isotope's tabulated quadrupole moment Q (Stone, IAEA, INDC(NDS)-0833, 2021)."], "caution": "Some of these results are doubtful; see the notes after them.", "values": {"sites": {"Zr": {"Vzz_1e21_V_per_m2": 0.88, "asymmetry": 0.0, "isotope": "91Zr", "quadrupole_coupling_size_MHz": 3.73, "highest_NQR_line_MHz": 1.12}, "Ru": {"Vzz_1e21_V_per_m2": 0.91, "asymmetry": 0.0, "Vzz_axis": "along c", "isotope": "101Ru", "quadrupole_coupling_size_MHz": 10.1, "highest_NQR_line_MHz": 3.04}, "Rh": {"Vzz_1e21_V_per_m2": -1.41, "asymmetry": 0.0}}}, "structure": {"cell": {"a": 3.282, "c": 6.489}, "sites": [["Zr", "2g", 0, 0, 0.249], ["Ru", "1c", 0.5, 0.5, 0], ["Rh", "1d", 0.5, 0.5, 0.5]], "relaxed_in": "r²SCAN", "starting_structure": "a calculated one from the Alexandria database"}, "ground_state": {"method": "r²SCAN", "program": "dft", "energy_above_hull_meV_per_atom": 41, "magnetic_order": "none"}, "notes_on_the_results": {"notes": ["By Löwdin's projections, Ru's d orbitals hold 7.44 electrons, and dxy + dx²−y² − (dxz + dyz)/2 − dz² is −0.01, with z along the axis of Vzz. These counts move charge from anions to cations, so they compare only between sites with like neighbours, and to about 0.03 electron. A positive imbalance makes Vzz more positive, but uneven p orbitals, which aren't counted, often outweigh it.", "At Zr and Rh, a coarser mesh of k-points may change the gradient by up to a quarter, or by 0.04 × 10²¹ V/m² where it is small."]}, "run_times": {"this_property": ["r²SCAN single point with electric field gradients (4 atoms, 13,824 k-points): 13 s on 16 vCPUs (AMD EPYC).", "r²SCAN single point with electric field gradients (4 atoms, 5,776 k-points): 23 s on 4 vCPUs (AMD EPYC).", "r²SCAN single point (4 atoms, 2,800 k-points): 19 s on 4 vCPUs (AMD EPYC).", "Together these used 6.3 vCPU-minutes."]}}